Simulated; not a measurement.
{"formula": "BiTaO4", "space_group": "Pnna", "property": "point defect", "of": {"defect": "O vacancy", "site": ["O", "8e", 0.1435, 0.6959, 0.0058]}, "method": {"name": "DD-RSH-CAM supercell at one k-point, with the atoms held where r²SCAN left them after a search in PBEsol, and corrected for its size", "program": "VASP 6.6.1, with our DFT code for the band gap and the permittivities, and pydefect 0.10.1 for the correction", "known_error": "Seven anion vacancies' levels were 0.2 eV from measured ones on average."}, "notes": ["A charge more negative than −2 would be unusual for this defect, and isn't counted.", "Only the nearest neighbours are listed, so longer bonds may be left out.", "The remaining notes are on the crystal's structure and ground state.", "With spin–orbit coupling a gap in r²SCAN is usually too narrow, so it needn't be nearer the real one than the gap without."], "caution": "Some of these results are doubtful; see the notes after them.", "structure": {"cell": {"a": 5.66, "b": 11.801, "c": 4.985}, "sites": [["Bi", "4c", 0.25, 0, 0.2209], ["Ta", "4d", 0.6361, 0.25, 0.25], ["O", "8e", 0.0849, 0.0977, 0.9123], ["O", "8e", 0.1435, 0.6959, 0.0058]], "relaxed_in": "r²SCAN", "starting_structure": "a measured one from the Crystallography Open Database"}, "values": {"host_band_gap_eV": 5.22, "stable_charges": [2, -2], "further_charges_may_be_stable": true, "transition_levels": [{"charges": "+2/-2", "above_valence_band_eV": 4.04, "below_conduction_band_eV": 1.18}]}, "ground_state": {"method": "r²SCAN", "program": "our DFT code", "energy_above_hull_meV_per_atom": 0, "magnetic_order": "none"}, "notes_on_the_results": {"notes": ["Charges from +2 to −4 were calculated, in a supercell of 96 atoms whose images lie 11.3 Å apart. There, at one mean-value k-point, away from Γ, VASP relaxed 18 defect structures with PBEsol, and then, with r²SCAN, the best at each charge that the defect held. A relaxation stops, often at its first step in the second functional, once it is predicted to gain under 4 meV more in the first or 8 meV in the second, and that gain is counted. One that runs out of steps may have up to 50 meV left. The size correction (after Kumagai and Oba) uses a static permittivity of 30 to 112 by axis. Of two sites it is on the one that is lowest at a charge of +2, by 0.37 eV in PBEsol. Its other charges were started only there, and on another site its levels may differ.", "VASP then ran DD-RSH-CAM on eight of the defect's structures and on the perfect cell, with the atoms held. Those are the states that were stable in r²SCAN or might become so, and the hybrid hasn't tested any other charge. The valence-band top is the perfect cell's highest level, moved by r²SCAN's step from its k-point to the true top, and the gap of 5.2 eV is DD-RSH-CAM's by our DFT code. These values leave out spin–orbit coupling, which narrows the ground state's gap by 0.27 eV. DD-RSH-CAM's share of exact exchange falls from 100% at short range to 19% at long range, which is the inverse of the crystal's electronic permittivity, and is half way between at 0.4 Å. Where a band edge is made of d levels whose shell isn't full, DD-RSH-CAM's gap can be far too wide: by 1 to 3 eV in the monoxides from MnO to NiO (Liu et al., 2020, J. Phys.: Condens. Matter 32, 015502). In our tests it is 0.7 eV too wide in TiO₂, whose shell is empty, and in LiCoO₂, whose cobalt has no moment, it is 6.5 eV where HSE06 gives 4.2.", "The study in r²SCAN has these doubts. At a charge of −4, but for the move of the conduction-band bottom to HSE06's, electrons are bound hardly more deeply than in the perfect crystal, if at all, and may lie on the host. So that charge isn't counted. A separate search, for the crystal's neutral vacancies, which our DFT code relaxed from a learned potential's guesses, found this defect lower, with a formation energy at the valence-band top of 1.92 eV at a charge of 0, though perhaps on another site. So a stable charge or a level may be missing or wrong here. Whether a charge more negative than −2 is stable isn't known, since that turns on an energy that this method can't give. The hybrid ran only on its structures, so a level beside a charge of −4 isn't settled here either.", "As the Fermi level rises through the gap, the defect's charge seems to go from +2 to −2, then −4. (+2/−2) lies 4.04 eV above the valence-band top and 1.18 eV below the conduction-band bottom. It takes more than one electron at once (negative U), and there the charge +1 lies 0.51 eV higher, 0 lies 0.42 eV higher and −1 lies 0.47 eV higher. (−2/−4) isn't settled, and came out 4.44 eV above the valence-band top and 0.78 eV below the conduction-band bottom. It takes more than one electron at once (negative U), and there the charge −3 lies 0.31 eV higher.", "Counting from the valence-band top, the study from r²SCAN's energies, in HSE06's gap of 4.5 eV, has (+2/−2) at 3.52 eV; (−2/−4) at 3.89 eV. That puts (+2/−2) 0.94 eV and (−2/−4) 0.56 eV below HSE06's conduction-band bottom. Not all of that study's levels are settled.", "At a charge of +2, its 2 nearest Ta (at first 1.89 to 2.10 Å away) move by 0.2 to 0.5 Å outwards. At a charge of −2, one Bi atom nearby moves 1.2 Å towards the site, and then has 3 O at 2.42 to 2.79 Å. At a charge of −4, one Bi atom nearby moves 1.2 Å towards the site, and then has 3 O at 2.47 to 2.82 Å.", "At a charge of −4, DD-RSH-CAM leaves a force of 1.1 eV/Å, net of any in the perfect cell, on an atom, so that state might gain up to some tenths of an eV by relaxing.", "At a charge of −4 the defect has more electrons than its kind usually holds. The extra electrons may be trapped on the host's atoms beside it, and no run shows whether they would be lower if trapped far away.", "The remaining notes are on the crystal's structure and ground state.", "Without spin–orbit coupling, a wide gap in r²SCAN of an oxide of Bi is typically within about 10% of the measured edge of absorption."]}, "run_times": {"this_property": ["Our DFT code, r²SCAN DFPT permittivity and Born charges with their ground state (24 atoms, 24 k-points, further k-points of its own for the field's response): 31 s on 16 vCPUs (AMD EPYC).", "Our DFT code, RPA@r²SCAN dielectric matrix at one q-point with its ground state (24 atoms, 2 k-points, 1,389 empty bands, 150 eV screening cutoff): 46 s on 16 vCPUs (AMD EPYC).", "Our DFT code, DD-RSH-CAM single point (24 atoms, 18 k-points): 67 s on 16 vCPUs (AMD EPYC).", "Our DFT code, DD-RSH-CAM's screened stand-in single point with band energies (24 atoms, 18 k-points, bands at 3 k-points): 1.9 min on 16 vCPUs (AMD EPYC).", "Our DFT code, r²SCAN single point (24 atoms, 24 k-points): 12 s on 4 vCPUs (AMD EPYC).", "Our DFT code, HSE06 single point with band energies (24 atoms, 18 k-points, bands at 3 k-points): 68 s on 16 vCPUs (AMD EPYC).", "Our DFT code, r²SCAN single point with band energies (24 atoms, 64 k-points, bands at 4 k-points): 22 s on 4 vCPUs (AMD EPYC).", "Our DFT code, r²SCAN DFPT Γ-point phonons, permittivity and Born charges with their ground state (24 atoms, 24 k-points, further k-points of its own for the field's response): 68 s on 16 vCPUs (AMD EPYC).", "Our DFT code, r²SCAN DFPT Γ-point phonons with their ground state (24 atoms, 120 k-points): 2.3 min on 16 vCPUs (AMD EPYC).", "pydefect, finite-size charge corrections, 35 runs: 2 to 7 s each on 4 vCPUs, summing to 1.7 min.", "Its runs, timed or not, include those on the perfect crystal, and the semilocal search for the defect's structures."]}}